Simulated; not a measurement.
{"material": "amorphous SiO₂/largely crystalline HfO₂ with an oxide layer of 75% Al and 25% Hg", "family": "dipole layers between amorphous silica and largely crystalline hafnia", "design": {"dopant": "Al", "codopant": "Hg", "share": 25}, "added_cations_1e14_per_cm2": {"Al": 5.44, "Hg": 1.81}, "method": "Learned potentials made this structure. NEP89 quenched the two films, and PET-MAD relaxed them, and then, with every mass set to 25 u, melted the middle of the stack at 5000 K, held it at 3200 K for 4.5 ps, cooled it to 1400 K in 9 ps and then to 100 K, and relaxed it. r²SCAN at 500 eV (PAW, Γ point, dipole correction) then relaxed it for up to 12 steps, towards 0.12 eV/Å. Atoms tagged 0 stayed where the potentials put them, and those tagged 2 moved as one body. The undoped stacks' and crystalline oxides' values were calculated beforehand in the DFT code, with the same PAW files. A threshold shift is the vacuum step of a blank, which is the same stack with a layer of HfO₂, less this stack's.", "check_against_measurements": "This method missed its check: for six elements, differences between mean shifts were 0.32 V off, where 0.25 was allowed and predicting no change gives 0.44. That supports a large change's direction, and not its size. The other quantities are unchecked. Measured with Al alone, in other stacks: +40 mV for each 10¹⁴/cm² (Suarez-Segovia et al., IEEE Electron Device Letters), and +0.12 V for 0.56 nm of its oxide (Zheng et al., IEEE Transactions on Electron Devices, 2022). No measured shift was compared for Hg.", "limits": "There is no silicon channel, gate metal or fixed charge, and the layer was put at the interface by hand. The potentials have no explicit long-range electrostatics. PET-MAD's energies favour large dipoles more than r²SCAN's do, so it probably exaggerates differences between layers. The slab's free faces can set its gap. The melt's height is fixed by an assumed volume for each oxide, which the added thickness mostly repeats.", "note": "This is one small glass. Its step scatters from glass to glass by 0.6 to 1.2 V, depending on the layer, so only the mean of many is a prediction. A state's shares are as the DFT code divides it among the atoms, and another division would give other shares.", "zero_of_the_shifts": "The blank only adds HfO₂ to HfO₂, which should shift nothing, yet its vacuum step lies 0.26 ± 0.05 V from that of the stack with no layer, for an unknown cause. So the zero of these shifts is unsure by about that much, and those from the blank were mostly more negative than the measured ones.", "threshold_shift_of_all_cells_V": {"mean": -0.363, "standard_error": 0.088, "cells": 101, "mean_from_the_stack_with_no_layer": -0.082}, "r2SCAN": {"vacuum_step_hafnia_less_silica_eV": -1.679, "slab_gap_eV": 3.048, "highest_filled_state_shares": {"O": 0.96, "Si": 0.02, "Hf": 0.01, "Hg": 0.0, "Al": 0.01}, "lowest_empty_state_shares": {"O": 0.5, "Si": 0.01, "Hf": 0.07, "Hg": 0.41, "Al": 0.02}, "threshold_shift_V": -0.175, "largest_force_left_eV_per_angstrom": 0.06, "dopants": {"Al": {"effective_coordination_number": 4.35, "oxygen_bond_angstrom": 1.818, "share_of_its_oxygens_on_Si": 0.39, "share_of_its_oxygens_on_Hf": 0.5}, "Hg": {"effective_coordination_number": 2.32, "oxygen_bond_angstrom": 2.102, "share_of_its_oxygens_on_Si": 0.2, "share_of_its_oxygens_on_Hf": 0.6}}, "Si_O_Si_bridges": 42, "oxygens_on_one_Si": 12, "O_O_bonds": 0}, "structure_from_the_learned_potentials": {"cell_angstrom": [10.5, 10.5, 29.0], "elements": "O O O O O O O O O O Si O O Si O Si O Si Si Si O O Si O Si Si O O O O O O O O O Si Si Si Si O O O O Si Si Si Si O O O O O O Si O Si Si Si O Si Si O O O Si O O O O O O O Hf O O Hf O O O Hf Hf O Hf O Hf Hf Hf Hf O Hf O O Hf O O O Hf Hf Hf O O O O O O O O O O O O Hf Hf O Hf Hf O O O Hf O O Hf O O O O O Hf O O O O O O Hf O O Hf O O O O Hf O Hg Al Hg O Al O O O Al O Al Al O Al O O O O", "tags": "0000001010011001100101110011100000010111111100110101001010111010101111111112112222111122112121221122222111122212112212111111212121221221221122221111111111111111111", "positions_angstrom": [[5.554, 1.892, 6.409], [6.562, 4.452, 5.901], [10.26, 9.547, 7.847], [0.335, 1.472, 8.965], [4.855, 10.169, 7.774], [3.696, 0.195, 5.433], [8.249, 5.339, 11.892], [0.95, 10.071, 5.52], [5.264, 9.207, 12.956], [6.982, 8.707, 7.875], [5.445, 3.518, 6.704], [7.429, 7.196, 15.043], [3.494, 10.282, 11.763], [2.313, 3.588, 6.337], [0.058, 5.784, 8.112], [3.296, 7.696, 9.578], [1.614, 7.118, 13.269], [0.138, 5.9, 6.498], [1.889, 1.726, 8.569], [8.371, 8.544, 15.453], [4.656, 7.613, 8.679], [2.054, 7.029, 8.819], [10.364, 9.677, 13.385], [7.804, 3.668, 9.96], [2.177, 0.62, 5.893], [10.296, 10.442, 9.175], [6.718, 3.321, 12.477], [0.921, 10.074, 10.386], [9.251, 2.816, 11.973], [8.821, 9.131, 5.816], [3.919, 3.954, 6.246], [5.776, 3.847, 8.293], [0.394, 7.495, 6.148], [2.238, 0.575, 7.502], [6.264, 9.827, 5.633], [5.712, 2.134, 12.939], [7.304, 8.705, 6.261], [2.495, 10.426, 10.456], [0.62, 6.535, 9.422], [9.791, 8.811, 12.162], [5.979, 0.978, 11.796], [6.29, 5.745, 10.187], [3.099, 9.288, 9.514], [2.111, 6.197, 11.981], [7.601, 5.665, 6.344], [6.919, 4.729, 9.098], [10.229, 2.185, 13.097], [7.54, 4.468, 16.351], [7.612, 5.646, 7.966], [3.202, 7.187, 11.155], [9.173, 5.46, 5.897], [9.73, 0.658, 13.401], [2.057, 3.175, 7.885], [10.387, 9.056, 6.304], [8.935, 10.015, 9.962], [5.102, 0.3, 6.29], [7.057, 6.391, 11.475], [5.566, 8.991, 8.639], [0.977, 5.815, 10.843], [5.234, 10.085, 11.617], [8.01, 3.745, 11.593], [7.103, 7.134, 5.807], [6.014, 6.564, 12.642], [1.957, 2.213, 5.471], [9.094, 8.568, 10.745], [1.336, 4.87, 5.987], [5.687, 9.48, 10.194], [7.707, 7.81, 11.014], [2.725, 4.849, 12.549], [10.024, 7.649, 9.796], [2.779, 1.422, 9.882], [6.01, 1.548, 14.432], [3.323, 9.099, 13.664], [3.004, 8.315, 18.579], [7.524, 9.872, 15.473], [1.334, 7.238, 22.034], [5.728, 4.214, 18.68], [8.296, 1.767, 19.934], [8.334, 5.872, 23.51], [10.084, 4.573, 23.139], [4.837, 1.988, 22.037], [4.837, 5.869, 23.507], [10.094, 0.931, 19.334], [7.745, 9.735, 18.952], [6.577, 0.784, 19.394], [7.2, 5.305, 19.573], [6.582, 9.821, 23.136], [6.587, 4.576, 23.137], [0.454, 4.033, 17.584], [5.759, 0.21, 15.865], [6.583, 8.349, 21.745], [2.117, 5.654, 15.55], [1.333, 1.987, 22.039], [1.263, 6.366, 19.662], [1.333, 8.678, 23.56], [8.332, 0.62, 23.514], [3.666, 8.085, 16.616], [6.46, 8.228, 18.836], [10.082, 9.823, 23.137], [3.085, 3.098, 21.753], [10.084, 3.099, 21.751], [8.331, 8.678, 23.557], [4.838, 3.429, 23.564], [9.64, 1.208, 17.47], [4.115, 6.241, 17.387], [8.946, 4.495, 19.339], [3.106, 1.04, 18.23], [4.831, 0.619, 23.509], [10.084, 8.348, 21.747], [3.084, 8.35, 21.747], [10.045, 5.918, 15.505], [8.334, 7.237, 22.032], [0.685, 4.164, 15.663], [5.526, 8.839, 17.067], [4.833, 7.237, 22.033], [3.085, 4.573, 23.139], [0.903, 2.338, 19.863], [1.335, 5.868, 23.508], [6.872, 6.335, 17.704], [3.26, 6.224, 19.247], [7.956, 7.152, 19.891], [5.249, 5.302, 15.171], [0.44, 4.426, 19.497], [4.346, 3.65, 16.658], [8.335, 3.43, 23.564], [5.144, 9.725, 19.598], [10.082, 5.82, 21.552], [5.045, 6.976, 19.923], [8.334, 1.986, 22.039], [2.411, 3.365, 14.806], [1.334, 3.426, 23.567], [3.077, 0.571, 21.553], [1.229, 2.253, 12.535], [3.084, 5.822, 21.553], [10.08, 0.57, 21.554], [4.028, 2.834, 18.437], [4.834, 8.677, 23.56], [6.581, 0.571, 21.553], [3.137, 10.124, 19.517], [4.927, 1.923, 19.998], [1.331, 0.618, 23.511], [6.586, 5.821, 21.55], [6.587, 3.1, 21.75], [3.083, 9.824, 23.138], [1.452, 9.774, 13.492], [8.466, 2.707, 16.817], [5.755, 6.738, 14.297], [0.135, 8.556, 17.931], [10.071, 3.033, 14.49], [1.007, 6.977, 14.981], [3.878, 10.014, 15.348], [2.772, 4.255, 19.095], [4.191, 7.54, 14.666], [8.299, 6.113, 16.328], [1.7, 8.213, 16.03], [2.612, 3.163, 13.028], [5.705, 4.954, 16.958], [8.876, 7.849, 16.887], [3.582, 4.615, 15.375], [9.784, 8.725, 14.642], [4.183, 2.538, 12.844], [0.964, 9.888, 19.339], [5.962, 1.31, 17.518]]}, "structure_after_r2SCAN": {"cell_angstrom": [10.5, 10.5, 29.0], "elements": "O O O O O O O O O O Si O O Si O Si O Si Si Si O O Si O Si Si O O O O O O O O O Si Si Si Si O O O O Si Si Si Si O O O O O O Si O Si Si Si O Si Si O O O Si O O O O O O O Hf O O Hf O O O Hf Hf O Hf O Hf Hf Hf Hf O Hf O O Hf O O O Hf Hf Hf O O O O O O O O O O O O Hf Hf O Hf Hf O O O Hf O O Hf O O O O O Hf O O O O O O Hf O O Hf O O O O Hf O Hg Al Hg O Al O O O Al O Al Al O Al O O O O", "tags": "0000001010011001100101110011100000010111111100110101001010111010101111111112112222111122112121221122222111122212112212111111212121221221221122221111111111111111111", "positions_angstrom": [[5.554, 1.892, 6.409], [6.562, 4.452, 5.901], [10.26, 9.547, 7.847], [0.335, 1.472, 8.965], [4.855, 10.169, 7.774], [3.696, 0.195, 5.433], [8.343, 5.388, 11.805], [0.95, 10.071, 5.52], [5.334, 9.231, 12.923], [6.982, 8.707, 7.875], [5.445, 3.518, 6.704], [7.59, 7.211, 14.948], [3.565, 10.334, 11.753], [2.313, 3.588, 6.337], [0.058, 5.784, 8.112], [3.294, 7.722, 9.55], [1.758, 7.15, 13.22], [0.138, 5.9, 6.498], [1.889, 1.726, 8.569], [8.51, 8.569, 15.374], [4.656, 7.613, 8.679], [2.031, 7.103, 8.789], [10.454, 9.697, 13.28], [7.858, 3.684, 9.921], [2.177, 0.62, 5.893], [10.296, 10.442, 9.175], [7.022, 3.261, 12.51], [0.943, 10.084, 10.385], [9.536, 2.952, 11.818], [8.821, 9.131, 5.816], [3.919, 3.954, 6.246], [5.776, 3.847, 8.293], [0.394, 7.495, 6.148], [2.238, 0.575, 7.502], [6.264, 9.827, 5.633], [5.893, 2.163, 12.885], [7.304, 8.705, 6.261], [2.518, 10.455, 10.472], [0.617, 6.573, 9.395], [9.831, 8.768, 12.125], [6.075, 0.993, 11.751], [6.292, 5.734, 10.183], [3.123, 9.313, 9.537], [2.167, 6.212, 11.918], [7.601, 5.665, 6.344], [6.919, 4.729, 9.098], [10.424, 2.194, 12.945], [7.752, 4.449, 16.215], [7.612, 5.646, 7.966], [3.26, 7.175, 11.103], [9.173, 5.46, 5.897], [9.837, 0.69, 13.197], [2.057, 3.175, 7.885], [10.387, 9.056, 6.304], [8.94, 10.038, 9.972], [5.102, 0.3, 6.29], [7.104, 6.399, 11.425], [5.566, 8.991, 8.639], [0.986, 5.88, 10.823], [5.291, 10.119, 11.589], [8.197, 3.78, 11.525], [7.103, 7.134, 5.807], [6.074, 6.558, 12.597], [1.957, 2.213, 5.471], [9.095, 8.577, 10.718], [1.336, 4.87, 5.987], [5.718, 9.495, 10.176], [7.702, 7.837, 10.975], [2.728, 4.839, 12.462], [9.999, 7.668, 9.742], [2.796, 1.44, 9.872], [6.089, 1.536, 14.375], [3.4, 9.076, 13.622], [3.214, 8.265, 18.506], [7.64, 9.883, 15.413], [1.567, 7.196, 21.924], [5.963, 4.176, 18.557], [8.522, 1.722, 19.833], [8.566, 5.83, 23.4], [10.317, 4.531, 23.029], [5.069, 1.947, 21.927], [5.069, 5.827, 23.396], [10.311, 0.895, 19.207], [7.952, 9.709, 18.812], [6.797, 0.748, 19.292], [7.429, 5.275, 19.447], [6.815, 9.78, 23.026], [6.819, 4.534, 23.027], [0.683, 3.986, 17.458], [5.867, 0.197, 15.796], [6.815, 8.307, 21.634], [2.314, 5.622, 15.445], [1.566, 1.945, 21.928], [1.5, 6.297, 19.54], [1.565, 8.636, 23.449], [8.564, 0.578, 23.404], [3.84, 8.065, 16.548], [6.672, 8.199, 18.727], [10.314, 9.781, 23.027], [3.318, 3.057, 21.643], [10.317, 3.057, 21.641], [8.564, 8.637, 23.446], [5.07, 3.387, 23.454], [9.837, 1.203, 17.359], [4.314, 6.2, 17.273], [9.184, 4.481, 19.233], [3.349, 0.963, 18.126], [5.063, 0.578, 23.399], [10.317, 8.307, 21.637], [3.316, 8.308, 21.637], [10.236, 5.904, 15.408], [8.566, 7.195, 21.922], [0.885, 4.133, 15.536], [5.698, 8.815, 16.977], [5.066, 7.196, 21.922], [3.318, 4.531, 23.029], [1.124, 2.294, 19.746], [1.567, 5.826, 23.397], [7.079, 6.309, 17.587], [3.492, 6.156, 19.138], [8.17, 7.122, 19.776], [5.448, 5.29, 15.085], [0.681, 4.377, 19.361], [4.566, 3.608, 16.542], [8.567, 3.388, 23.454], [5.364, 9.684, 19.517], [10.314, 5.778, 21.442], [5.278, 6.922, 19.815], [8.567, 1.944, 21.929], [2.618, 3.33, 14.719], [1.566, 3.385, 23.457], [3.309, 0.529, 21.442], [1.45, 2.176, 12.451], [3.317, 5.78, 21.443], [10.312, 0.529, 21.444], [4.281, 2.762, 18.306], [5.066, 8.635, 23.45], [6.814, 0.529, 21.443], [3.355, 10.073, 19.434], [5.158, 1.9, 19.903], [1.564, 0.577, 23.401], [6.818, 5.779, 21.439], [6.819, 3.058, 21.64], [3.315, 9.782, 23.027], [1.544, 9.784, 13.379], [8.688, 2.706, 16.685], [5.897, 6.754, 14.247], [0.319, 8.563, 17.788], [10.277, 3.009, 14.361], [1.197, 6.938, 14.915], [3.985, 9.981, 15.31], [3.028, 4.187, 18.978], [4.327, 7.518, 14.608], [8.492, 6.103, 16.197], [1.862, 8.196, 15.938], [2.787, 3.161, 12.933], [5.927, 4.91, 16.843], [9.049, 7.843, 16.781], [3.789, 4.588, 15.291], [9.908, 8.819, 14.587], [4.419, 2.725, 12.735], [1.178, 9.859, 19.222], [6.121, 1.312, 17.44]]}, "run_times": ["melt and quench of 2 cells with the learned potential PET-MAD, 64 runs (163 atoms): 2,232 to 5,127 s each on 4 vCPUs (AMD EPYC, Intel Xeon).", "r²SCAN relaxation, 123 runs (163 atoms): 96 to 1,731 s each on 16 vCPUs (AMD EPYC, Intel Xeon).", "HSE06 single point, 3 runs (163 atoms): 412 to 767 s each on 16 vCPUs (AMD EPYC, Intel Xeon)."]}